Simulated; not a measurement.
{"formula": "Pt12AuSb3", "space_group": "P4/mmm", "property": "relaxed structure and formation energy", "method": {"name": "r²SCAN", "program": "our DFT code", "known_error": "On alloys and other crystals with few anions or none in our tests, it missed measured formation enthalpies by 0.05 eV per atom and volumes by 1.5% on average. Its competing phases and elements may have used any of our builds. Put on one zero, their energies agreed within 0.13 meV per atom in nine of ten, but about one magnetic run in fifty ended in another state."}, "notes": ["A learned potential took the relaxation's first steps, and DFT finished it. No distortion of lower symmetry was looked for, except any that an order of spins or orbitals brings, so the crystal may be unstable against one.", "The values with spin–orbit coupling rest on a further run, with no atom moved. All the others leave it out. In our tests on six compounds, our DFT code and VASP differed by 0.01 eV per atom on average in the coupling's effect on the formation energy.", "The hull is built from a list of measured and predicted phases of these elements, in the same method. Most of those were relaxed by a learned potential and then loosely by DFT, which in a few left the potential's cell as it was.", "In our tests the cohesive energies of 22 transition metals missed by 0.4 eV per atom on average, and a compound carries its elements' errors in proportion.", "The states at the Fermi level are averaged over about 0.1 eV.", "A label such as Pt1 counts that element's sites, in the structure's order.", "The formation energy is relative to fcc Pt, fcc Au and rhombohedral Sb.", "Our list of phases has no other structure of this formula, so none was compared."], "values": {"formation_energy_eV_per_atom": -0.129, "energy_above_hull_meV_per_atom": 70, "cohesive_energy_eV_per_atom": 5.08, "band_gap_eV": 0.0, "states_at_fermi_level_per_eV_per_atom": 0.4, "unenhanced_sommerfeld_coefficient_mJ_per_K2_per_mol_of_atoms": 0.94, "density_g_per_cm3": 18.28, "volume_Å3_per_atom": 16.48, "magnetic_order": "none", "formation_energy_with_spin_orbit_eV_per_atom": -0.093, "band_gap_with_spin_orbit_eV": 0.0, "states_at_fermi_level_with_spin_orbit_per_eV_per_atom": 0.42, "dimensions_of_bonding": 3, "is_polar": false, "nearest_neighbours_Å": {"Pt–Sb": 2.71, "Pt–Pt": 2.81, "Pt–Au": 2.85}, "neighbours": {"Pt1": "8 Pt at 2.85 Å and 4 Au at 2.85 Å [cuboctahedron]", "Pt2 and Pt5": "8 Pt at 2.81 to 2.85 Å and 4 Sb at 2.83 to 3.07 Å [cuboctahedron]", "Pt3": "8 Pt (4 at 2.81 and 4 at 2.96 Å) and 4 Sb at 2.87 Å [cuboctahedron]", "Pt4": "2 Sb at 2.71 Å, 8 Pt (6 at 2.85 and 2 at 2.96 Å) and 2 Au at 2.85 Å [cuboctahedron]", "Au": "12 Pt at 2.85 Å [cuboctahedron]", "Sb1": "12 Pt (8 at 2.83 and 4 at 2.85 Å) [cuboctahedron]", "Sb2": "12 Pt (4 at 2.71, 4 at 2.87 and 4 at 3.07 Å) [cuboctahedron]"}, "shortest_distances_of_other_pairs_Å": {"Au–Sb": 3.82}, "lowest_mixture_of_other_formulas": [{"formula": "Pt5Sb2", "space_group": "Cmcm", "share_of_atoms": 0.656, "formation_energy_eV_per_atom": -0.302, "structure_is_by_analogy": true}, {"formula": "Pt", "share_of_atoms": 0.281}, {"formula": "Au", "share_of_atoms": 0.062}], "energy_above_that_mixture_meV_per_atom": 70}, "structure": {"cell": {"a": 4.028, "c": 16.252}, "sites": [["Pt", "1a", 0, 0, 0], ["Pt", "1b", 0, 0, 0.5], ["Pt", "2g", 0, 0, 0.2574], ["Pt", "4i", 0, 0.5, 0.1237], ["Pt", "4i", 0, 0.5, 0.3776], ["Au", "1c", 0.5, 0.5, 0], ["Sb", "1d", 0.5, 0.5, 0.5], ["Sb", "2h", 0.5, 0.5, 0.235]], "relaxed_in": "r²SCAN", "before_relaxation": {"source": "a calculated one from the Alexandria database", "space_group": "P4/mmm", "cell": {"a": 4.065, "c": 16.36}, "sites": [["Pt", "1a", 0, 0, 0], ["Pt", "1b", 0, 0, 0.5], ["Pt", "2g", 0, 0, 0.2566], ["Pt", "4i", 0, 0.5, 0.1239], ["Pt", "4i", 0, 0.5, 0.3771], ["Au", "1c", 0.5, 0.5, 0], ["Sb", "1d", 0.5, 0.5, 0.5], ["Sb", "2h", 0.5, 0.5, 0.2358]]}}, "notes_on_the_results": {"notes": ["No lower state came from starting with parallel spins."]}, "run_times": {"relaxation_and_ground_state": ["The learned potential PET-MAD, first guess at the structure, which DFT may not use (16 atoms): 12 s on 4 vCPUs (Intel Xeon).", "Our DFT code, r²SCAN single point, 4 runs (16 atoms): from 28 s (32 k-points, spin-polarised) to 66 s (144 k-points, spin-polarised, light settings) on 4 vCPUs (Intel Xeon), summing to 3.0 min.", "Our DFT code, r²SCAN single point (16 atoms, 864 k-points): 23 s on 16 vCPUs (Intel Xeon).", "Our DFT code, r²SCAN relaxation (16 atoms, 243 k-points, 6 steps): 22 s on 16 vCPUs (Intel Xeon).", "Our DFT code, r²SCAN single point with band energies (16 atoms, 196 k-points, bands at 103 k-points): 28 s on 16 vCPUs (Intel Xeon).", "Our DFT code, r²SCAN single point with density of states (16 atoms, 98 k-points, 784-point k-mesh for the density of states): 25 s on 16 vCPUs (Intel Xeon).", "Our DFT code, r²SCAN+SOC single point with density of states (16 atoms, 98 k-points, 784-point k-mesh for the density of states): 45 s on 16 vCPUs (Intel Xeon).", "Together these used 51 vCPU-minutes."]}}